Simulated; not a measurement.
{"series": "Knocking In, kicked with any ligands of its own, off a rearranged form of amorphous InGaZnO₄ with OH, along the normal, after a modification (OH replaced by Cl)", "what_changes": "the coverage, and with it the site", "about": "These values are gathered from the members' own records, and the series may have further members that aren't given here. A pair of members is compared in the methods that have both. The methods disagree on it if two put it in opposite orders, each by more than any stated margin, and it's otherwise too close to tell if one is within that margin. Signs are counted likewise. A percentage is null where the mean size is within the margin. Agreement between methods doesn't show that they're right.", "quantities": [{"quantity": "the least kick that takes it off, in eV", "methods_and_checks": ["Molecular dynamics in r²SCAN in VASP, on few k-points, with each threshold found to within 3%. Where surfaces are compared, each has one site, chosen for its few bonds to the host, and beside a foreign atom if any is. It needn't be the easiest site. A group's atoms all get the same velocity, and the threshold for a recoil of just one of them could be quite different. A sample was searched again in other functionals. Three thresholds in r²SCAN were checked against electron-beam damage. A threshold's largest part is the energy to free an atom, which was checked by 24 elements' cohesive energies, without zero-point or spin–orbit terms. In r²SCAN those are a mean of 0.36 eV (6%) off, and the differences between elements 0.51 eV (25%), of which 94% have the right sign. The three thresholds meet the marks that were set beforehand, and those differences miss theirs, of 20%. Neither check has a surface of this sort, so it's unchecked."], "members": [{"member": "none: In from atom 69, with 6 bonds to O", "note": "In(OH)₃ leaves. Its own record lists doubts.", "r²SCAN": 9.97}, {"member": "4 in the cell, or 3.4 per nm²: InCl from atom 71, with 4 bonds to O", "note": "InCl(OH) leaves. Its own record lists doubts.", "r²SCAN": 13.7}, {"member": "6 in the cell, or 5.2 per nm²: InCl from atom 70, with 5 bonds to Cl and O", "note": "InCl(OH) leaves. Its own record lists doubts.", "r²SCAN": 12.3}]}, {"quantity": "the frozen removal energy, in eV", "methods_and_checks": ["In VASP, on few k-points. The energy to take the kicked atoms far away with every atom frozen, theirs and the slab's, as single points on the r²SCAN structure. The slab and the free atoms are each neutral, and each the lowest that a few starting spins led to. The other methods start from r²SCAN's electronic states, and only rVV10 has long-range dispersion. Nothing relaxes, so it's more than a desorption energy. It can't be measured."], "members": [{"member": "none: In from atom 69, with 6 bonds to O", "note": "Its own record lists doubts.", "r²SCAN": 12.39, "r²SCAN+rVV10": 12.69, "PBEsol": 12.1, "RPBE": 10.17, "HSE06": 12.78}, {"member": "4 in the cell, or 3.4 per nm²: InCl from atom 71, with 4 bonds to O", "note": "Its own record lists doubts.", "r²SCAN": 8.07, "r²SCAN+rVV10": 8.45, "PBEsol": 7.69, "RPBE": 6.03, "HSE06": 8.1}, {"member": "6 in the cell, or 5.2 per nm²: InCl from atom 70, with 5 bonds to Cl and O", "note": "Its own record lists doubts.", "r²SCAN": 7.47, "r²SCAN+rVV10": 7.86, "PBEsol": 7.15, "RPBE": 5.46, "HSE06": 7.5}], "agreement": {"margin": 0.1, "all methods": {"on_each_member's_sign": {"agree": 3, "disagree": 0}, "on_each_pair's_order": {"agree": 3, "disagree": 0}}, "r²SCAN+rVV10 against r²SCAN": {"on_each_member's_sign": {"agree": 3, "disagree": 0}, "on_each_pair's_order": {"agree": 3, "disagree": 0}, "mean_difference": 0.357, "mean_absolute_difference_as_percent_of_the_mean_size": 3.8, "mean_absolute_difference_in_changes_between_members_as_percent_of_their_mean_size": 1.8}, "PBEsol against r²SCAN": {"on_each_member's_sign": {"agree": 3, "disagree": 0}, "on_each_pair's_order": {"agree": 3, "disagree": 0}, "mean_difference": -0.33, "mean_absolute_difference_as_percent_of_the_mean_size": 3.5, "mean_absolute_difference_in_changes_between_members_as_percent_of_their_mean_size": 1.8}, "RPBE against r²SCAN": {"on_each_member's_sign": {"agree": 3, "disagree": 0}, "on_each_pair's_order": {"agree": 3, "disagree": 0}, "mean_difference": -2.09, "mean_absolute_difference_as_percent_of_the_mean_size": 22.4, "mean_absolute_difference_in_changes_between_members_as_percent_of_their_mean_size": 4.3}, "HSE06 against r²SCAN": {"on_each_member's_sign": {"agree": 3, "disagree": 0}, "on_each_pair's_order": {"agree": 3, "disagree": 0}, "mean_difference": 0.15, "mean_absolute_difference_as_percent_of_the_mean_size": 1.6, "mean_absolute_difference_in_changes_between_members_as_percent_of_their_mean_size": 7.3}}}]}